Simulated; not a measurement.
{"formula": "Zn2SiO4", "space_group": "I-42d", "property": "point defect", "of": {"defect": "interstitial H"}, "method": {"name": "r²SCAN supercell at one k-point, searched from several starting structures in PBEsol, corrected for its size, and set against HSE06's band edges", "program": "VASP 6.6.1, with our DFT code for the band edges and the permittivity, and pydefect 0.10.1 for the correction", "known_error": "Hydrogen's levels were 0.07 eV from measured ones on average in eight semiconductors, though in wide gaps it came out deep where a shallow state is also seen; formation energies were 0.5 eV off for Schottky and Frenkel pairs, nearly all in halides, and a like calculation of neutral oxygen vacancies was 0.8 eV off."}, "notes": ["Charges from +1 to −1 were calculated, in a supercell of 56 atoms whose images lie 9.5 Å apart. There, at one mean-value k-point, away from Γ, VASP relaxed ten defect structures with PBEsol, and then, with r²SCAN, the best at each charge that the defect held. A relaxation stops, often at its first step in the second functional, once it is predicted to gain under 4 meV more in the first or 8 meV in the second, and that gain is counted. One that runs out of steps may have up to 50 meV left. The size correction (after Kumagai and Oba) uses a static permittivity of 8.8 to 9.0 by axis.", "Only its likeliest places were calculated, so a lower one may have been missed. Only the nearest neighbours are listed, so longer bonds may be left out. HSE06 often makes so wide a gap too narrow, by a few tenths of an eV or, in the widest, by over 2 eV, so levels may lie further from one edge or both than is given, and one just inside the true gap may be missed. The edges' error also passes into the formation energies of charged states, and of those with a shallow or localised carrier.", "The remaining notes are on the crystal's structure and ground state.", "The measured crystal that matches it was made under high pressure, and may be only metastable at normal pressure.", "A real form can lie above another if it is made at high pressure or temperature. DFT can also misrank two forms, as r²SCAN puts rutile above anatase, and hcp Co above bcc.", "The gap in r²SCAN is typically 20 to 30% too narrow, by our tests."], "caution": "The crystal's structure or ground state is in some doubt; see the notes after the results.", "structure": {"cell": {"a": 7.013, "c": 6.441}, "sites": [["Zn", "8d", 0.3438, 0.25, 0.125], ["Si", "4a", 0, 0, 0], ["O", "16e", 0.0151, 0.693, 0.3921]], "relaxed_in": "r²SCAN", "starting_structure": "a measured one from the Crystallography Open Database"}, "values": {"host_band_gap_eV": 4.74, "stable_charges": [1, -1], "transition_levels": [{"charges": "+1/-1", "above_valence_band_eV": 4.05, "below_conduction_band_eV": 0.69}], "formation_energy_with_fermi_level_at_valence_band_top_eV": {"+1": -1.92, "-1": 6.17}, "formation_energy_with_fermi_level_in_mid_gap_eV": 0.45, "growth_for_these_energies": {"favours_the_defect": "most", "chemical_potentials_from_elements_at_0_K_eV": {"H": -0.71}, "in_equilibrium_with": ["H₂ gas at 1000 K and 1 bar"]}}, "ground_state": {"method": "r²SCAN", "program": "our DFT code", "energy_above_hull_meV_per_atom": 16, "magnetic_order": "none"}, "notes_on_the_results": {"notes": ["Aligned by the mean electrostatic potential, HSE06's valence-band top lies 0.94 eV below r²SCAN's, and its conduction-band bottom 0.39 eV above r²SCAN's, whose gap is 3.41 eV with the supercell's settings. Unless it is said below, a deep level stays put while those edges move, so its depth changes by that edge's shift.", "The level (+1/−1) takes more than one electron at once (negative U), and there the charge 0 lies 0.63 eV higher by a hydrogen-like estimate.", "At a charge of +1, it has 1 O at 1.06 Å. At a charge of −1, it has 4 Zn at 1.99 to 2.03 Å and 3 O at 2.43 Å.", "H₂ is taken as no richer than at 1000 K and 1 bar, and all else is at 0 K. Steam and hydrogen's other gaseous compounds are counted only as solids at 0 K, so in a crystal that hydrogen reduces easily the true formation energy is higher. With the Fermi level less than 1.92 eV above the valence-band top its energy is below zero, so it would form until it had pushed the Fermi level back.", "The remaining notes are on the crystal's structure and ground state.", "The crystal lies 16 meV per atom above another structure of this formula, a measured one (COD 9007627) in space group R-3."]}, "run_times": {"this_property": ["Our DFT code, r²SCAN single point (14 atoms, 4×4×4 k-mesh): 8 s on 4 vCPUs (AMD EPYC).", "Our DFT code, HSE06 single point with band energies (14 atoms, 32 k-points, bands at 1 k-point): 18 s on 16 vCPUs (AMD EPYC).", "Our DFT code, r²SCAN single point with band energies (14 atoms, 5×5×5 k-mesh, bands at 4 k-points): 11 s on 4 vCPUs (AMD EPYC).", "Our DFT code, r²SCAN DFPT Γ-point phonons, permittivity and Born charges with their ground state (14 atoms, 4×4×4 k-mesh, further k-points of its own for the field's response): 22 s on 16 vCPUs (AMD EPYC).", "pydefect, finite-size charge corrections, 10 runs: 2 to 3 s each on 4 vCPUs (Intel Xeon), summing to 26 s.", "Its runs, timed or not, include those on the perfect crystal, and any on an element, but not those behind its hull of competing phases."]}}